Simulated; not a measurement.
{"property": "adsorption energy", "adsorbate": "C4F6", "adsorbate_name": "hexafluorobutadiene", "adsorbate_formula": "C4F6", "surface": "dried amorphous SiO₂, with strained, exposed Si and 1.4 free OH per nm²", "series": ["Adsorption of the fluorocarbons on dried amorphous SiO₂, with strained, exposed Si and 1.4 free OH per nm², changing the carbon frame", "Adsorption of C4F6 on amorphous SiO₂, changing how the surface is ended"], "definition": "The energy of the slab with one adsorbate, less those of the relaxed clean slab and the free adsorbate, so that a negative one means binding. It has no zero-point, thermal or spin–orbit term.", "method": "Plane-wave PAW DFT, with a dipole correction and Gaussian smearing of 0.01 eV, extrapolated to none. r²SCAN+rVV10 relaxed the slabs at a cutoff of 570 eV with the Γ point. rev-vdW-DF2, RPBE-D3, HSE06-D3 and ωB97M-V are self-consistent single points on those structures, at 510 eV (570 for ωB97M-V). D3 is the dftd3 library's, with zero damping for RPBE and Becke–Johnson damping for HSE06. The free adsorbate is in a box, at Γ, relaxed from a conformer that the learned potential OrbMol chose. The DFT code's cutoffs are the middle of a smooth edge, and its single points have its search for lower electronic states. The slab's runs have no spin, and that with the adsorbate was tested for a magnetic state.", "slab": "The slab was cut from a glass that the learned potential PET-MAD-S 1.6 quenched from the melt, and that r²SCAN+rVV10 relaxed to zero stress. Its lower part is held, and the cut bonds there are capped with H or OH. That potential chose which silanols to condense, and annealed the top, and r²SCAN+rVV10 then chose among several forms. Its cell has 58 O, 29 Si and 8 H, and one adsorbate on one side, which is 0.69 per nm².", "search": "The learned potential PET-MAD with D3 and another learned potential proposed poses from 240 starts and 64 further moves. DFT took a few steps in 13 trials, and went on to relax 6. The search was for the whole molecule, and didn't look for its reactions, whose products may lie much lower. Starts were put in contact, so a barrier may lie between the gas and a structure here.", "known_errors": "Against 14 measured energies of small molecules on hydroxylated silica, r²SCAN+rVV10 failed our check. It missed them by 0.51 eV on average (95% of their mean), mostly binding too strongly, and changes between like cases by 0.30 eV (326%). The other methods' errors in the energies were 83% in rev-vdW-DF2, 78% in RPBE-D3, 101% in HSE06-D3 and 93% in ωB97M-V. All but one of those cases set a powder against the best site of a small patch of glass, which has deep hollows and strained Si. They leave out additions across a Si–O bond, by a rule made after the first results. On quartz, the one crystal, r²SCAN+rVV10's error was 5%. None of those adsorbates had F. In 76 adsorptions of molecules on silicon and, less often, its oxide and nitride, mostly weak ones, the mean differences from our values corrected to CCSD(T) were 8% (0.05 eV) for r²SCAN+rVV10, 10% for rev-vdW-DF2, 12% for ωB97M-V, 15% for RPBE-D3 and 17% for HSE06-D3. In 70 random cases, two searches that were at least as thorough as this one differed by over 0.05 eV in five (by up to 1.2 eV, or about 50%), and in a sixth only one of them found a minimum with the molecule whole. So a lower structure is missed in a few per cent or more. In 25 cases, 1.3 to 2 times the area moved the energy by 0.02 eV on average (1%), and 0.19 at most. In 27 cases on nine crystalline faces, a slab half as thick again moved it by 0.01 eV on average (1%) and 0.08 at most, but on rutile TiO₂(110) the thickness moved it by up to 0.3 eV (12%). ", "notes": ["This is one patch of 1.5 nm² of one glass, whose sites differ from each other and from other patches'. It has strained small rings, and hollows about 5 Å deep. Its two silanols are a vicinal pair, with no hydrogen bond. One top Si is strongly flattened, and may be unusually reactive.", "The energies here count from a higher, metastable form."], "adsorption_energy_eV": {"r²SCAN+rVV10": -0.7, "rev-vdW-DF2": -0.45, "RPBE-D3": -0.23, "HSE06-D3": -0.48, "ωB97M-V": -0.66}, "lower_product_from_another_start": {"about": "So in r²SCAN+rVV10 the whole adsorbate is at best metastable. The barrier to this wasn't calculated and may be high, and other products may lie lower.", "binding": "1 of its C is bonded to 1 O of the surface; 1 of its C is bonded to 1 Si of the surface. It has gone into one of the slab's bonds. Within the slab 1 Si–O bond opened."}, "in_r²SCAN+rVV10": {"geometry": {"about": "A bond here is a distance within 0.4 Å of the sum of two covalent radii, or 0.3 Å with H.", "binding": "No atom of it is within bonding distance of the surface. It accepts 1 hydrogen bond.", "hydrogen_bonds_ang": [{"surface O–H···F": 1.95}], "height_of_its_lowest_F_over_the_outermost_O_ang": -3.31, "largest_move_in_the_slab_but_for_H_ang": {"O": 0.26}, "shortest_distance_to_its_periodic_images_ang": 8.7}, "parts_of_the_energy_eV": {"straining_the_slab": 0.02, "straining_the_adsorbate": 0.07, "joining_the_two_in_those_shapes": -0.79}, "rVV10's_term_within_the_whole_eV": -0.53, "bader_charges_e": {"net_on_the_adsorbate's_atoms": -0.04, "at_its_closest_bonds_before_and_after": {"surface H (which had bonds to 1 O)": [0.61, 0.63], "adsorbate F (which had bonds to 1 C)": [-0.65, -0.67]}}, "dipole_of_the_free_adsorbate_debye": 1.0, "shift_of_the_vacuum_level_on_adsorption_eV": -0.01, "other_relaxed_structures": [{"binding": "No atom of it is within bonding distance of the surface, and it has no ordinary hydrogen bond.", "energy_from_the_same_zero_eV": -0.66}], "structure": {"about": "In Å, from the slab's nearest atom, with z along the outward normal.", "cell_ang": [[12.048, 0.0, 0.0], [-0.184, 12.041, 0.0], [0.0, 0.0, 31.0]], "adsorbate": ["F -1.03 -1.90 -3.01", "C -1.76 -2.40 -2.05", "F -2.14 -3.63 -2.29", "C -2.10 -1.71 -0.95", "F -1.69 -0.42 -0.88", "C -2.85 -2.20 0.18", "F -2.93 -3.53 0.29", "C -3.43 -1.46 1.13", "F -4.01 -1.98 2.18", "F -3.48 -0.15 1.13"], "nearest_atoms_of_the_slab": ["H 0.00 0.00 0.00", "O -2.43 0.31 -3.76", "O -4.44 -4.91 -3.22", "O 0.77 -3.90 -2.22", "O 0.94 -0.06 0.18", "O 1.60 -0.93 -2.27", "O -6.30 -1.59 0.43", "O -2.18 -3.14 -5.44", "O -4.72 -2.21 -2.77", "O -0.04 1.02 -2.92", "O 0.90 -0.44 -4.88", "O 0.08 -4.17 -4.77", "Si 1.25 0.17 -3.42", "O -4.55 0.46 -1.75", "O -0.22 -5.25 -0.42", "H -6.72 -2.44 0.56", "Si -1.45 1.59 -3.48", "Si -5.15 -3.51 -3.68", "O -6.38 0.94 -0.06", "Si -5.28 1.74 -1.01", "O -4.01 2.72 -0.57", "Si 1.24 -4.32 -3.68", "O -2.16 2.57 -2.42", "Si 1.81 -1.13 -0.65", "Si 1.07 -4.19 -0.66", "O 1.35 -2.66 -0.15", "Si -1.16 -4.33 -5.80", "O -0.51 -6.92 -2.79"]}}, "orbital_levels_from_the_vacuum_eV": {"about": "A thin slab's edges differ from a thick crystal's, and may be those of either face. An empty level within 1.2 eV of the vacuum is left out.", "r²SCAN+rVV10": {"clean_slab_over_the_whole_zone": {"highest_filled": -8.0, "lowest_empty": -2.19}, "free_adsorbate": {"highest_filled": -6.39, "lowest_empty": -1.8}, "with_the_adsorbate_on_the_mesh": {"highest_filled": -6.1, "lowest_empty": -2.15, "shares_of_those_on_the_adsorbate": [0.98, 0.05]}}, "HSE06": {"clean_slab_over_the_whole_zone": {"highest_filled": -8.93, "lowest_empty": -2.01}, "free_adsorbate": {"highest_filled": -7.12, "lowest_empty": -1.49}, "with_the_adsorbate_on_the_mesh": {"highest_filled": -6.76, "lowest_empty": -1.95, "shares_of_those_on_the_adsorbate": [0.98, 0.05]}}}, "runs_below": "They are those on the slab with its adsorbate, and any that ran out of memory. The references' had like inputs, and are left out with their warnings. The first steps were stopped after six on purpose, which the DFT code can call a failure.", "run_times": ["relaxations with a learned potential, and not DFT (105 atoms): 42 s on one shared H100.", "search for poses with the learned potential PET-MAD-S 1.6.0 and D3 (105 atoms): 1,565 s on 16 vCPUs (AMD EPYC).", "r²SCAN+rVV10 first steps from several poses in the DFT code, 4 runs (105 atoms): 140 to 908 s each on 8 vCPUs (AMD EPYC, Intel Xeon).", "r²SCAN+rVV10 relaxation, 6 runs (105 atoms): 51 to 388 s each on 8 vCPUs (AMD EPYC, Intel Xeon).", "r²SCAN+rVV10 single point, 4 runs (105 atoms): 166 to 276 s each on 8 vCPUs (AMD EPYC).", "rev-vdW-DF2 and RPBE single points, 2 runs (105 atoms): 37 to 97 s each on 8 vCPUs (AMD EPYC, Intel Xeon).", "HSE06 single point, 2 runs (105 atoms): 221 to 403 s each on 8 vCPUs (AMD EPYC, Intel Xeon).", "run in the DFT code that needed more memory, 2 runs: 533 to 685 s each on 8 vCPUs (AMD EPYC, Intel Xeon).", "ωB97M-V single point, 2 runs (105 atoms): 599 to 630 s each on 16 vCPUs (Intel Xeon)."]}